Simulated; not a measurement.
{"formula": "ScMgCo", "space_group": "Cmcm", "property": "optical response and colour of a metal", "method": {"name": "r²SCAN", "program": "dft", "known_error": "In our tests on 21 metals, its reflectance near 633 nm missed the measured one by 4 percentage points in the median, but by 19 to 28 in copper, TiN and AuAl₂, and in an earlier test by 38 in VN."}, "notes": ["The spectrum is that of independent particles, without local fields or spin–orbit coupling. The free electrons' damping isn't calculated, but taken as 0.1 eV. The transitions between bands are smeared by 0.1 eV, and their lifetimes, which would smooth peaks and dips, are left out.", "A reflectance is a flat surface's at normal incidence, and the colour is that of its mirror reflection in daylight. They and ε are means over polarisations. The film is free-standing and has that mean ε, and the sunlight is AM1.5G. The sphere is far smaller than the wavelength, and a value for a range is a mean over photon energy.", "These are the figures of the magnetic order that is given, and can change much with that order. The plasma energy and colour can be far off if the moments are false.", "The lowest plasmon is taken as the first energy at which ε₁ rises through zero with an ε₂ under 2, or under 5 if that zero is sharp. The strongest peak of energy loss can lie far higher. Over 8 eV ε₁ often grazes zero, so the plasmon can be many eV wide, and another zero could have counted. Its energy hasn't been tested against measurement.", "The remaining notes are on the crystal's structure and ground state.", "r²SCAN puts the magnetic metals Cr, Fe and Co too low in energy beside many of their compounds, so one that has been made can seem unstable, most of all where that element is among its competing phases.", "r²SCAN can give a metal moments that are too large, or that the real one lacks, and can choose the wrong order."], "values": {"unscreened_plasma_energy_of_free_electrons_eV": 4.17, "least_unscreened_plasma_energy_over_polarisations_eV": 3.58, "polarisation_of_plasmon_and_onset": "along c", "lowest_plasmon_eV": 12.45, "interband_onset_eV": null, "reflectance_percent": {"450 nm": 54, "550 nm": 58, "633 nm": 60, "650 nm": 60}, "permittivity_at_633_nm": {"ε1": -5.7, "ε2": 21}, "interband_ε2": {"0.5 eV": 37, "0.75 eV": 26, "1 eV": 30, "1.25 eV": 34, "1.5 eV": 30, "2 eV": 20, "3 eV": 12, "5 eV": 5.7}, "plasmonic_quality_−ε1/ε2_at_633_nm": 0.28, "colour_CIELAB": {"L*": 81, "a*": 0, "b*": 3, "C*": 4}, "sunlight_absorbed_by_an_opaque_piece_percent": 39, "daylight_through_a_10_nm_film_percent": 24, "width_of_hyperbolic_range_eV": 0.0, "absorption_of_a_small_sphere_in_water_um2_per_um3": {"400 to 700 nm": 17, "700 to 1350 nm": 4.7}, "mean_interband_ε2_from_800_to_2500_nm": 31}, "structure": {"cell": {"a": 3.425, "b": 18, "c": 3.673}, "sites": [["Sc", "4c", 0, 0.0852, 0.25], ["Mg", "4c", 0, 0.3016, 0.25], ["Co", "4c", 0, 0.4593, 0.25]], "relaxed_in": "r²SCAN", "starting_structure": "a calculated one from the Alexandria database"}, "ground_state": {"method": "r²SCAN", "program": "dft", "energy_above_hull_meV_per_atom": 71, "magnetic_order": "ferromagnetic"}, "notes_on_the_results": {"notes": ["The free electrons' plasma energy is 4.17 eV (4.4 along a, 3.6 along b and 4.5 along c). The plasmon is given for light polarised along c, where the crystal conducts best. That polarisation's ε₁ first rises through zero at 0.88 eV, but with an ε₂ of 27 that is too damped to count as a plasmon. The lowest zero that is sharp, or has little loss, is the plasmon at 12.45 eV.", "Up to 8 eV, the mean ε₂ of the transitions between bands has a local peak of 34 at 1.3 eV. For light polarised along c, the ε₂ of the transitions between bands is already over 1 at 0.3 eV, the lowest energy that is looked at, so no onset is given. A clear window, in which it stays under 1 just above the plasmon, is looked for only where the plasmon lies under 5 eV.", "The absorption of a small sphere of it in water has no strong, clear peak between 0.5 and 5 eV, but rises to 94 μm² per μm³ by 5 eV. The sphere's plasmon needs ε₁ near −3.5 and a small ε₂.", "From 0.79 eV to 1.39 eV, ε₁ is negative for one polarisation and positive for another. But to count as hyperbolic it has to be larger in size than ε₂ in both, and no such range is 0.05 eV wide. Within that stretch it comes nearest at 0.87 eV, where ε is −5.3 + 35i along a, 4.5 + 31i along b and −0.36 + 27i along c."]}, "run_times": {"this_property": ["r²SCAN single point with independent-particle optics (6 atoms, 800 k-points, 94 bands, k·p interpolation between the k-points, spin-polarised): 2.9 min on 4 vCPUs (AMD EPYC)."]}}